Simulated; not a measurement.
{"formula": "C6H4Cl2O2", "space_group": "P2_1/c", "property": "effective masses", "method": {"name": "r²SCAN+rVV10 without spin–orbit coupling or phonons, as the bare bands' conductivity masses, averaged over each edge's carriers at 300 K", "program": "The DFT code and BoltzTraP2 26.3.1"}, "notes": ["A carrier's mass is the harmonic mean over directions.", "The distance to the next band is the least at one k-point, among the states within 0.1 eV of the edge.", "Values are capped at 50 mₑ. A heavier mass is only rough, and the interpolation's noise can make it far too light.", "Coordinates of k are in the reciprocal axes of the conventional cell.", "The remaining notes are on the crystal's structure and ground state.", "In a crystal of molecules, the gap in r²SCAN+rVV10 was typically 35 to 45% narrower than by G₀W₀ in our tests."], "structure": {"cell": {"a": 7.187, "b": 9.944, "c": 10.551, "beta": 120.43}, "sites": [["C", "4e", 0.1856, 0.1318, 0.4055], ["C", "4e", 0.1991, 0.0061, 0.3533], ["C", "4e", 0.2307, 0.1453, 0.5491], ["C", "4e", 0.2562, 0.6078, 0.9419], ["C", "4e", 0.2897, 0.0325, 0.6391], ["C", "4e", 0.3024, 0.5934, 0.0872], ["H", "4e", 0.1396, 0.2183, 0.3337], ["H", "4e", 0.2216, 0.2427, 0.5915], ["H", "4e", 0.2825, 0.7394, 0.8143], ["H", "4e", 0.3772, 0.7216, 0.6233], ["O", "4e", 0.2682, 0.7347, 0.9015], ["O", "4e", 0.3603, 0.7029, 0.1755], ["Cl", "4e", 0.1427, 0.5116, 0.674], ["Cl", "4e", 0.3514, 0.0452, 0.8202]], "relaxed_in": "r²SCAN+rVV10", "starting_structure": "a measured one from the Crystallography Open Database"}, "values": {"electron_mass_mₑ": 3.9, "electron_masses_by_direction_mₑ": {"at 12° from the normal to the ab plane": 1.9, "at 12° from a": 7.0, "along b": 9.6}, "electron_density_of_states_mass_mₑ": 5.7, "effective_density_of_conduction_states_at_300_K_per_cm3": 3.5e+20, "conduction_bottom_at": "near k = (0.5, 0.39, 0)", "distance_to_the_next_conduction_band_eV": 0.0, "hole_mass_mₑ": 7.7, "hole_masses_by_direction_mₑ": {"along a": 2.8, "along b": "over 50", "normal to the ab plane": "over 50"}, "hole_density_of_states_mass_mₑ": 13, "effective_density_of_valence_states_at_300_K_per_cm3": 1.1e+21, "valence_top_at": "near k = (0.5, 0.39, 0)", "distance_to_the_next_valence_band_eV": 0.0}, "ground_state": {"method": "r²SCAN+rVV10", "program": "dft", "energy_above_hull_meV_per_atom": 238, "magnetic_order": "none"}, "notes_on_the_results": {"notes": ["Holes, whose edge lies at a point near k = (0.5, 0.39, 0): 2.82 mₑ along a, 54 along b and 60 normal to the ab plane, with a harmonic mean of 7.70. Their density-of-states mass, with all bands and valleys, is 12.6 mₑ. At the edge's own wavevector, the next band lies 0.01 eV lower. Among the states within 0.1 eV of the edge, that vertical distance falls to zero.", "The remaining notes are on the crystal's structure and ground state.", "Its volume ends 7% smaller than in the measured structure from which it began. The calculation leaves out thermal and zero-point expansion."], "on_the_method": {"known_error": "We have no test on crystals of molecules or on bands as narrow as its electrons' and holes', whose masses depend strongly on the functional, and whose real carriers often hop as small polarons."}}, "run_times": {"this_property": ["r²SCAN+rVV10 single point with band energies, 6 runs (56 atoms, 20 k-points): from 12 s (bands at 33 k-points) to 1.9 min (bands at 320 k-points) on 16 vCPUs, summing to 5.1 min.", "BoltzTraP2, band interpolation and Boltzmann transport (56 atoms, 13 bands, 250 irreducible k-points): 4 s on 4 vCPUs (Intel Xeon).", "Together these used 82 vCPU-minutes."]}}